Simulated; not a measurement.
{"formula": "C24H30B2N2O2", "space_group": "P-1", "property": "electric field gradients and quadrupole couplings", "method": {"name": "r²SCAN+rVV10", "program": "dft", "known_error": "In our tests on 74 crystals, 83 quadrupole couplings of various elements lay typically 10% from the measured ones, and within 25% four times in five, though small ones can be far off."}, "notes": ["The gradients are for atoms at rest. Vzz is the tensor's principal value of largest size. A coupling is the size of eQVzz/h, for the isotope's tabulated quadrupole moment Q (Stone, IAEA, INDC(NDS)-0833, 2021). A site's number counts its element's sites in the structure's order.", "Our tests had no ²H, and no ¹⁴N in a molecule. Where water or a CH₃, NH₃ or NH₄ group turns, a measured coupling is an average, and can be far smaller."], "caution": "Some of these results are doubtful; see the notes after them.", "values": {"sites": {"C1": {"Vzz_1e21_V_per_m2": 0.38, "asymmetry": 0.54}, "C2": {"Vzz_1e21_V_per_m2": -2.84, "asymmetry": 0.25}, "C3": {"Vzz_1e21_V_per_m2": 1.95, "asymmetry": 0.15}, "C4": {"Vzz_1e21_V_per_m2": 2.95, "asymmetry": 0.09}, "C5": {"Vzz_1e21_V_per_m2": 1.71, "asymmetry": 0.69}, "C6": {"Vzz_1e21_V_per_m2": -1.94, "asymmetry": 0.31}, "C7": {"Vzz_1e21_V_per_m2": 4.15, "asymmetry": 0.02}, "C8": {"Vzz_1e21_V_per_m2": -1.88, "asymmetry": 0.4}, "C9": {"Vzz_1e21_V_per_m2": -3.11, "asymmetry": 0.9}, "C10": {"Vzz_1e21_V_per_m2": -0.149, "asymmetry": 0.76}, "C11": {"Vzz_1e21_V_per_m2": -2.62, "asymmetry": 0.87}, "C12": {"Vzz_1e21_V_per_m2": 2.67, "asymmetry": 0.23}, "H1": {"Vzz_1e21_V_per_m2": 2.79, "asymmetry": 0.01, "isotope": "2H", "quadrupole_coupling_size_MHz": 0.193, "highest_NQR_line_MHz": 0.145}, "H2": {"Vzz_1e21_V_per_m2": 2.81, "asymmetry": 0.02, "isotope": "2H", "quadrupole_coupling_size_MHz": 0.194, "highest_NQR_line_MHz": 0.146}, "H3": {"Vzz_1e21_V_per_m2": 2.91, "asymmetry": 0.06, "isotope": "2H", "quadrupole_coupling_size_MHz": 0.201, "highest_NQR_line_MHz": 0.154}, "H4": {"Vzz_1e21_V_per_m2": 2.78, "asymmetry": 0.01, "isotope": "2H", "quadrupole_coupling_size_MHz": 0.192, "highest_NQR_line_MHz": 0.144}, "H5": {"Vzz_1e21_V_per_m2": 2.84, "asymmetry": 0.05, "isotope": "2H", "quadrupole_coupling_size_MHz": 0.196, "highest_NQR_line_MHz": 0.15}, "H6": {"Vzz_1e21_V_per_m2": 2.82, "asymmetry": 0.04, "isotope": "2H", "quadrupole_coupling_size_MHz": 0.195, "highest_NQR_line_MHz": 0.148}, "H7": {"Vzz_1e21_V_per_m2": 2.77, "asymmetry": 0.05, "isotope": "2H", "quadrupole_coupling_size_MHz": 0.192, "highest_NQR_line_MHz": 0.146}, "H8": {"Vzz_1e21_V_per_m2": 2.93, "asymmetry": 0.08, "isotope": "2H", "quadrupole_coupling_size_MHz": 0.202, "highest_NQR_line_MHz": 0.156}, "H9": {"Vzz_1e21_V_per_m2": 2.79, "asymmetry": 0.02, "isotope": "2H", "quadrupole_coupling_size_MHz": 0.193, "highest_NQR_line_MHz": 0.145}, "H10": {"Vzz_1e21_V_per_m2": 2.78, "asymmetry": 0.04, "isotope": "2H", "quadrupole_coupling_size_MHz": 0.192, "highest_NQR_line_MHz": 0.146}, "H11": {"Vzz_1e21_V_per_m2": 2.83, "asymmetry": 0.08, "isotope": "2H", "quadrupole_coupling_size_MHz": 0.195, "highest_NQR_line_MHz": 0.15}, "H12": {"Vzz_1e21_V_per_m2": 2.78, "asymmetry": 0.02, "isotope": "2H", "quadrupole_coupling_size_MHz": 0.192, "highest_NQR_line_MHz": 0.145}, "H13": {"Vzz_1e21_V_per_m2": 2.76, "asymmetry": 0.04, "isotope": "2H", "quadrupole_coupling_size_MHz": 0.191, "highest_NQR_line_MHz": 0.145}, "H14": {"Vzz_1e21_V_per_m2": 2.88, "asymmetry": 0.07, "isotope": "2H", "quadrupole_coupling_size_MHz": 0.199, "highest_NQR_line_MHz": 0.153}, "H15": {"Vzz_1e21_V_per_m2": 2.78, "asymmetry": 0.02, "isotope": "2H", "quadrupole_coupling_size_MHz": 0.192, "highest_NQR_line_MHz": 0.145}, "B": {"Vzz_1e21_V_per_m2": -2.1, "asymmetry": 0.83, "Vzz_axis": "at 90° to its shortest bond (to O)", "isotope": "11B", "quadrupole_coupling_size_MHz": 2.06, "highest_NQR_line_MHz": 1.14}, "O": {"Vzz_1e21_V_per_m2": 14.9, "asymmetry": 0.48, "isotope": "17O", "quadrupole_coupling_size_MHz": 9.25, "highest_NQR_line_MHz": 2.66}, "N": {"Vzz_1e21_V_per_m2": -4.1, "asymmetry": 0.42, "isotope": "14N", "quadrupole_coupling_size_MHz": 2.03, "highest_NQR_line_MHz": 1.73}}}, "structure": {"cell": {"a": 6.922, "b": 7.177, "c": 10.797, "alpha": 82.2, "beta": 79.11, "gamma": 69.62}, "sites": [["C", "2i", 0.0341, 0.2283, 0.0612], ["C", "2i", 0.0652, 0.1354, 0.4087], ["C", "2i", 0.14, 0.8148, 0.5301], ["C", "2i", 0.1646, 0.1853, 0.7328], ["C", "2i", 0.2084, 0.9469, 0.4403], ["C", "2i", 0.2145, 0.083, 0.1245], ["C", "2i", 0.2104, 0.2995, 0.6242], ["C", "2i", 0.37, 0.3722, 0.1488], ["C", "2i", 0.3244, 0.0272, 0.7755], ["C", "2i", 0.4466, 0.4805, 0.2314], ["C", "2i", 0.4269, 0.9002, 0.3844], ["C", "2i", 0.4146, 0.2552, 0.5654], ["H", "2i", 0.038, 0.8453, 0.99], ["H", "2i", 0.0868, 0.334, -0.0072], ["H", "2i", 0.0075, 0.2173, 0.783], ["H", "2i", 0.0889, 0.6842, 0.8691], ["H", "2i", 0.087, 0.4223, 0.5878], ["H", "2i", 0.1677, 0.9604, 0.178], ["H", "2i", 0.2357, 0.48, 0.1093], ["H", "2i", 0.2461, 0.669, 0.5551], ["H", "2i", 0.3253, 0.5409, 0.3106], ["H", "2i", 0.3452, 0.012, 0.0523], ["H", "2i", 0.2977, 0.9302, 0.8578], ["H", "2i", 0.4905, 0.6052, 0.1789], ["H", "2i", 0.488, 0.3252, 0.0652], ["H", "2i", 0.4527, 0.3386, 0.4787], ["H", "2i", 0.4159, 0.6192, 0.7288], ["B", "2i", 0.2932, 0.1909, 0.2177], ["O", "2i", 0.1264, 0.2682, 0.3269], ["N", "2i", 0.4765, 0.0153, 0.281]], "relaxed_in": "r²SCAN+rVV10", "starting_structure": "a measured one from the Crystallography Open Database"}, "ground_state": {"method": "r²SCAN+rVV10", "program": "dft", "energy_above_hull_meV_per_atom": 169, "magnetic_order": "none"}, "notes_on_the_results": {"notes": ["By Löwdin's projections, B's p orbital along the axis of Vzz holds 0.81 electrons, and the two across it 0.58 each on average. These counts move charge from anions to cations, so they compare only between sites with like neighbours, and to about 0.03 electron. In our tests such counts followed large changes of a gradient, but not always those of about 10%.", "Where the asymmetry is near 1, Vzz's sign and axis say little.", "The remaining notes are on the crystal's structure and ground state.", "Its volume ends 8% smaller than in the measured structure from which it began. The calculation leaves out thermal and zero-point expansion.", "In our tests on crystals of molecules, so narrow a gap in r²SCAN+rVV10 was typically 25 to 40% narrower than HSE06's, which may itself be too narrow."]}, "run_times": {"this_property": ["r²SCAN+rVV10 single point with electric field gradients (60 atoms, 90 k-points): 26 s on 16 vCPUs (Intel Xeon).", "r²SCAN+rVV10 single point (60 atoms, 90 k-points): 29 s on 16 vCPUs (AMD EPYC).", "Together these used 15 vCPU-minutes."]}}